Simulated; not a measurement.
{"formula": "BaRh", "space_group": "R-3m", "property": "relaxed structure and formation energy", "method": {"name": "r²SCAN+rVV10", "program": "dft", "known_error": "On layered crystals in our tests, it missed measured formation enthalpies by 0.08 eV per atom and volumes by 1.9% on average. Its competing phases and elements may have used one too. Put on one zero, their energies agreed within 0.13 meV per atom in nine of ten, but about one magnetic run in fifty ended in another state."}, "notes": ["A learned potential took the relaxation's first steps, and DFT finished it. No distortion of lower symmetry was looked for, except any that an order of spins or orbitals brings, so the crystal may be unstable against one.", "The hull is built from a list of measured and predicted phases of these elements, in the same method. Most of those were relaxed by a learned potential and then loosely by DFT, which in a few left the potential's cell as it was.", "In our tests the cohesive energies of 22 transition metals missed by 0.4 eV per atom on average, and a compound carries its elements' errors in proportion.", "The states at the Fermi level are averaged over about 0.1 eV.", "The formation energy is relative to bcc Ba and fcc Rh.", "Our list of phases has no other structure of this formula, so none was compared.", "The calculation leaves out spin–orbit coupling, which is strong on Rh, and can change or remove the moments, and with them the order and any gap.", "r²SCAN+rVV10 can give a metal moments that are too large, or that the real one lacks, and can choose the wrong order."], "structure": {"cell": {"a": 4.386, "c": 25.394}, "sites": [["Ba", "6c", 0, 0, 0.0817], ["Rh", "6c", 0, 0, 0.3332]], "relaxed_in": "r²SCAN+rVV10", "before_relaxation": {"source": "a calculated one from the Alexandria database", "space_group": "R-3m", "cell": {"a": 4.474, "c": 25.308}, "sites": [["Ba", "6c", 0, 0, 0.0808], ["Rh", "6c", 0, 0, 0.3332]]}}, "values": {"formation_energy_eV_per_atom": -0.177, "energy_above_hull_meV_per_atom": 11, "cohesive_energy_eV_per_atom": 4.2, "band_gap_eV": 0.0, "states_at_fermi_level_per_eV_per_atom": 1.09, "unenhanced_sommerfeld_coefficient_mJ_per_K2_per_mol_of_atoms": 2.56, "density_g_per_cm3": 5.66, "volume_Å3_per_atom": 35.25, "magnetic_order": "ferromagnetic", "kind_of_order_is_decided_in_this_method": true, "net_moment_μB_per_formula_unit": 0.73, "dimensions_of_bonding": 2, "is_polar": false, "nearest_neighbours_Å": {"Rh–Rh": 2.53, "Ba–Rh": 3.27}, "neighbours": {"Ba": "6 Rh (3 at 3.27 and 3 at 3.28 Å)", "Rh": "3 Rh at 2.53 Å and 6 Ba (3 at 3.27 and 3 at 3.28 Å)"}, "lowest_mixture_of_other_formulas": [{"formula": "Ba2Rh3", "space_group": "Cmce", "share_of_atoms": 0.714, "formation_energy_eV_per_atom": -0.186, "structure_is_from": "OQMD"}, {"formula": "Ba3Rh", "space_group": "C2/m", "share_of_atoms": 0.286, "formation_energy_eV_per_atom": -0.191, "structure_is_by_analogy": true}], "energy_above_that_mixture_meV_per_atom": 11}, "notes_on_the_results": {"notes": ["The strongest bonds, judged by their lengths, form layers, and the shortest contact between those is Ba–Ba at 5.00 Å.", "The relaxed crystal is itself among the listed phases, one from Alexandria."]}, "run_times": {"relaxation_and_ground_state": ["The learned potential PET-MAD, first guess at the structure, which DFT may not use (4 atoms): 14 s on 4 vCPUs (AMD EPYC).", "r²SCAN+rVV10 single point, 5 runs (4 atoms): from 8 s (392 k-points, light settings) to 31 s (512 k-points, spin-polarised, light settings) on 4 vCPUs (AMD EPYC), summing to 78 s.", "r²SCAN+rVV10 single point, 8 runs (spin-polarised, light settings): from 7 s (8 atoms, 196 k-points) to 38 s (16 atoms, 128 k-points) on 16 vCPUs (AMD EPYC), summing to 2.1 min.", "r²SCAN+rVV10 relaxation, 6 runs (spin-polarised): from 16 s (4 atoms, 338 k-points, 6 steps) to 82 s (16 atoms, 484 k-points, 5 steps) on 16 vCPUs (AMD EPYC), summing to 3.5 min.", "r²SCAN+rVV10 single point (4 atoms, 392 k-points, spin-polarised, light settings): 1.8 min on 4 vCPUs (AMD EPYC).", "r²SCAN+rVV10 single point with band energies (4 atoms, 1,936 k-points, bands at 180 k-points, spin-polarised): 32 s on 16 vCPUs (AMD EPYC).", "Together these used 1.9 vCPU-hours."]}}